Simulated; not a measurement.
{"formula": "Rb2Au3", "space_group": "Immm", "property": "Mössbauer parameters", "of": {"nucleus": "197Au"}, "method": {"name": "r²SCAN", "program": "dft", "known_error": "Those of linear gold(I) were 11 to 38% too small, and those of square-planar gold(III) up to 1.9 mm/s off, most of all where the measured one is near zero."}, "notes": ["Spin–orbit coupling is left out, which can move the gradients at and beside Au. In our tests it moved some heavy elements' by next to nothing, and Bi's in Bi₂Se₃ by over half.", "The line was fitted to shifts from −1.47 to +2.45 mm/s, so one outside that range may be further off."], "values": {"sites": {"Au1": {"isomer_shift_mm_per_s": null, "quadrupole_splitting_mm_per_s": -3.51, "Vzz_1e21_V_per_m2": -30.2, "asymmetry": 0.79, "Vzz_axis": "along a"}, "Au2": {"isomer_shift_mm_per_s": null, "quadrupole_splitting_mm_per_s": 4.21, "Vzz_1e21_V_per_m2": 36.8, "asymmetry": 0.7, "Vzz_axis": "along c"}}}, "structure": {"cell": {"a": 4.98, "b": 5.512, "c": 10.625}, "sites": [["Rb", "4i", 0, 0, 0.3036], ["Au", "2b", 0, 0.5, 0.5], ["Au", "4g", 0, 0.2527, 0]], "relaxed_in": "r²SCAN", "starting_structure": "a measured one from the Crystallography Open Database"}, "ground_state": {"method": "r²SCAN", "program": "dft", "energy_above_hull_meV_per_atom": 0, "magnetic_order": "none"}, "notes_on_the_results": {"notes": ["The parameters are for atoms at rest. Velocities are for the γ ray of 77.3 keV. The splitting has the sign of eQVzz, for the ground level's tabulated quadrupole moment Q of +547 mb (Stone, IAEA, INDC(NDS)-0833, 2021). A site's number counts its element's sites in the structure's order.", "At Au1 the isomer shift comes out as +4.48 mm/s.", "At Au2 the isomer shift comes out as +4.12 mm/s.", "By Löwdin's projections in the DFT code, Au1's d orbitals hold 9.87 electrons, and dxy + dx²−y² − (dxz + dyz)/2 − dz² is +0.05, with z along the axis of Vzz; Au2's d orbitals hold 9.83 electrons, and dxy + dx²−y² − (dxz + dyz)/2 − dz² is −0.05, with z along the axis of Vzz. These counts move charge from anions to cations, so they compare only between sites with like neighbours, and to about 0.03 electron. A positive imbalance makes Vzz more positive, but uneven p orbitals, which aren't counted, often outweigh it.", "The isomer shift is against a source in Pt, from the density at the nucleus by a straight line that is fitted to the measured shifts of 12 sites. It misses those by nearly a fifth of their range, so the shift isn't given as a value."]}, "run_times": {"this_property": ["r²SCAN single point with electric field gradients (5 atoms, 2,880 k-points): 67 s on 4 vCPUs (Intel Xeon).", "r²SCAN single point with electric field gradients on a coarser k-mesh as a check (5 atoms, 1,296 k-points): 42 s on 4 vCPUs (Intel Xeon).", "r²SCAN single point (5 atoms, 600 k-points): 17 s on 4 vCPUs (AMD EPYC).", "Together these used 8.4 vCPU-minutes."]}}